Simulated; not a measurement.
{"formula": "SrPtAuGa2", "space_group": "P4/nmm", "property": "plasma frequency and Fermi velocity", "method": {"name": "r²SCAN", "program": "The DFT code and BoltzTraP2 26.3.1", "known_error": "In our tests on 28 metals, its plasma frequencies missed the measured ones by 13% in the median and were mostly too high, most of all in the magnets Fe and FeSn, at 1.7 and 2.6 times the measured."}, "notes": ["BoltzTraP2 interpolated the bands from 654 irreducible k-points. The sums over the Fermi surface are at 300 K, without spin–orbit coupling. The plasma frequency is Drude's, unscreened. All electrons are taken to have one mean free path λ, which isn't calculated. Correlations that make electrons heavier are left out."], "structure": {"origin_choice": 2, "cell": {"a": 4.503, "c": 10.157}, "sites": [["Sr", "2c", 0.25, 0.25, 0.2524], ["Pt", "2c", 0.25, 0.25, 0.6208], ["Au", "2a", 0.75, 0.25, 0], ["Ga", "2b", 0.75, 0.25, 0.5], ["Ga", "2c", 0.25, 0.25, 0.8654]], "relaxed_in": "r²SCAN", "starting_structure": "a calculated one from the Open Quantum Materials Database"}, "values": {"plasma_frequency_eV": 4.77, "rms_fermi_velocity_1e5_m_per_s": 6.24, "resistivity_times_mean_free_path_1e-16_ohm_m2": 14.0, "lowest_plasma_frequency_eV": 3.66, "highest_plasma_frequency_eV": 5.23, "resistivity_times_mean_free_path_along_best_axis_1e-16_ohm_m2": 11.4, "resistivity_times_mean_free_path_along_worst_axis_1e-16_ohm_m2": 25.2}, "ground_state": {"method": "r²SCAN", "program": "dft", "energy_above_hull_meV_per_atom": 0, "magnetic_order": "none"}, "notes_on_the_results": {"notes": ["The plasma frequency is 5.23 eV in the ab plane and 3.66 along c, with a root mean square of 4.77. On their own k-mesh, these sums have 0.46 states per eV and atom at the Fermi level.", "The resistivity times λ is 11.4 × 10⁻¹⁶ Ω m² in the ab plane and 25.2 along c, with a harmonic mean of 14.0."]}, "run_times": {"this_property": ["r²SCAN single point with band energies (10 atoms, 216 k-points, bands at 50 k-points): 21 s on 4 vCPUs (AMD EPYC).", "r²SCAN single point with band energies, 6 runs (10 atoms, 216 k-points): from 11 s (bands at 105 k-points) to 28 s (bands at 320 k-points) on 16 vCPUs (AMD EPYC), summing to 2.2 min.", "BoltzTraP2, band interpolation and Boltzmann transport, 4 runs (10 atoms, 8 bands): from 7 s (50 irreducible k-points) to 8 s (654 irreducible k-points) on 4 vCPUs (Intel Xeon), summing to 30 s.", "Together these used 39 vCPU-minutes."]}}